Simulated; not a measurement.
{"formula": "RbMgAcCl6", "space_group": "P-31c", "property": "electric field gradients and quadrupole couplings", "method": {"name": "r²SCAN+rVV10", "program": "dft", "known_error": "In our tests on 74 crystals, 83 quadrupole couplings of various elements lay typically 10% from the measured ones, and within 25% four times in five, though small ones can be far off."}, "notes": ["The gradients are for atoms at rest. Vzz is the tensor's principal value of largest size. A coupling is the size of eQVzz/h, for the isotope's tabulated quadrupole moment Q (Stone, IAEA, INDC(NDS)-0833, 2021).", "We haven't compared a gradient at Ac with measurement, so the known error doesn't cover it.", "The values leave out spin–orbit coupling.", "The remaining notes are on the crystal's structure and ground state.", "The gap of a halide in r²SCAN+rVV10 is typically 25 to 35% too narrow, by our tests."], "caution": "Some of these results are doubtful; see the notes after them.", "values": {"sites": {"Rb": {"Vzz_1e21_V_per_m2": -0.079, "asymmetry": 0.0, "isotope": "87Rb", "quadrupole_coupling_size_MHz": 0.254, "highest_NQR_line_MHz": 0.127}, "Mg": {"Vzz_1e21_V_per_m2": -0.122, "asymmetry": 0.0, "isotope": "25Mg", "quadrupole_coupling_size_MHz": 0.589, "highest_NQR_line_MHz": 0.177}, "Ac": {"Vzz_1e21_V_per_m2": 17.2, "asymmetry": 0.0}, "Cl": {"Vzz_1e21_V_per_m2": 3.59, "asymmetry": 0.99, "isotope": "35Cl", "quadrupole_coupling_size_MHz": 7.09, "highest_NQR_line_MHz": 4.09}}}, "structure": {"cell": {"a": 7.126, "c": 13.307}, "sites": [["Rb", "2b", 0, 0, 0], ["Mg", "2c", "1/3", "2/3", 0.25], ["Ac", "2d", "2/3", "1/3", 0.25], ["Cl", "12i", 0.039, 0.3902, 0.1386]], "relaxed_in": "r²SCAN+rVV10", "starting_structure": "a calculated one from the Alexandria database"}, "ground_state": {"method": "r²SCAN+rVV10", "program": "dft", "energy_above_hull_meV_per_atom": 110, "magnetic_order": "none"}, "notes_on_the_results": {"notes": ["By Löwdin's projections, Cl's p orbital along the axis of Vzz holds 1.85 electrons, and the two across it 1.87 each on average. These counts move charge from anions to cations, so they compare only between sites with like neighbours, and to about 0.03 electron. In our tests an imbalance of under 0.2 electron followed the gradient poorly.", "Where the asymmetry is near 1, Vzz's sign and axis say little."]}, "run_times": {"this_property": ["r²SCAN+rVV10 single point with electric field gradients (18 atoms, 75 k-points): 8 s on 16 vCPUs (AMD EPYC).", "r²SCAN+rVV10 single point (18 atoms, 75 k-points): 9 s on 16 vCPUs (AMD EPYC).", "Together these used 4.5 vCPU-minutes."]}}